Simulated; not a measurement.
{"formula": "CoCrO4", "space_group": "Cmcm", "property": "infrared spectrum", "method": {"name": "r²SCAN+U (U = 2.3 eV on Co and 1 eV on Cr), from the harmonic vibrations at Γ and the Born charges, with those charges from Berry phases, and with the electronic permittivity in HSE06", "program": "dft", "known_error": "In our tests of r²SCAN on 200 measured infrared and Raman lines of 41 crystals, half of the frequencies were within 1.6% and nine in ten within 7%, soft ones worst, but no intensity was compared with a measurement; none of those tests was on a magnet."}, "notes": ["In our tests HSE06's electronic permittivity was 5% below the measured one in MnO, and 7 to 25% below PBEsol+U's in four oxides.", "By symmetry, the optical modes are 5Ag + 4B1g + 2B2g + 4B3g, seen in Raman spectra alone; 5B1u + 6B2u + 4B3u, seen in infrared spectra alone; and 3Au, seen in neither.", "The magnetic order has less symmetry than the atoms, and the modes are averaged over its domains, so any splitting that it causes is left out.", "The lines are at their harmonic, transverse frequencies. Stability away from Γ wasn't calculated. Intensities are areas, averaged over directions and for a mole of the formula as it's written. A relative one has the largest as 100, and is null where symmetry forbids the line. Brackets give the direction of the field that is absorbed. Only the main shares of the kinetic energy are given. A line with no motion named may still stretch bonds.", "The remaining notes are on the crystal's structure and ground state.", "In our tests on oxides, the gap in r²SCAN with a U missed measured ones by 0.5 eV on average, and was about as often too wide as too narrow.", "r²SCAN+U can choose the wrong magnetic order, or give one to a crystal that really has none."], "structure": {"cell": {"a": 5.504, "b": 8.242, "c": 6.291}, "sites": [["Co", "4a", 0, 0, 0], ["Cr", "4c", 0, 0.359, 0.25], ["O", "8f", 0, 0.2455, 0.0418], ["O", "8g", 0.2527, 0.4753, 0.25]], "relaxed_in": "r²SCAN+U (U = 2.3 eV on Co and 1 eV on Cr)", "starting_structure": "a measured one from the Crystallography Open Database"}, "values": {"infrared_active_lines": 15, "strongest_line_cm-1": 789, "its_intensity_km_per_mol": 1586, "total_intensity_km_per_mol": 4074, "highest_polar_longitudinal_frequency_cm-1": 1017, "lines": [{"frequency_cm-1": 139, "symmetry": "B3g", "relative_intensity": null, "raman_active": true, "kinetic_energy": "O 60%, Cr 40%", "motion": "shifts CrO₄ groups"}, {"frequency_cm-1": 146, "symmetry": "B1u (∥ c)", "relative_intensity": 0, "raman_active": false, "kinetic_energy": "Co 61%, O 38%"}, {"frequency_cm-1": 167, "symmetry": "B1g", "relative_intensity": null, "raman_active": true, "kinetic_energy": "O 66%, Cr 34%", "motion": "shifts CrO₄ groups"}, {"frequency_cm-1": 169, "symmetry": "Au", "relative_intensity": null, "raman_active": false, "kinetic_energy": "Co 97%"}, {"frequency_cm-1": 174, "symmetry": "B1u (∥ c)", "relative_intensity": 2, "raman_active": false, "kinetic_energy": "Co 66%, Cr 19%"}, {"frequency_cm-1": 175, "symmetry": "B1g", "relative_intensity": null, "raman_active": true, "kinetic_energy": "O 88%", "motion": "turns CrO₄ groups"}, {"frequency_cm-1": 180, "symmetry": "Ag", "relative_intensity": null, "raman_active": true, "kinetic_energy": "O 51%, Cr 49%", "motion": "shifts CrO₄ groups"}, {"frequency_cm-1": 188, "symmetry": "B3u (∥ a)", "relative_intensity": 0, "raman_active": false, "kinetic_energy": "O 85%", "motion": "turns CrO₄ groups"}, {"frequency_cm-1": 229, "symmetry": "B2u (∥ b)", "relative_intensity": 8, "raman_active": false, "kinetic_energy": "Co 82%"}, {"frequency_cm-1": 234, "symmetry": "Au", "relative_intensity": null, "raman_active": false, "kinetic_energy": "O 99%", "motion": "turns CrO₄ groups"}, {"frequency_cm-1": 237, "symmetry": "B2g", "relative_intensity": null, "raman_active": true, "kinetic_energy": "O 100%", "motion": "turns CrO₄ groups"}, {"frequency_cm-1": 249, "symmetry": "B3u (∥ a)", "relative_intensity": 22, "raman_active": false, "kinetic_energy": "Co 53%, O 40%", "motion": "stretches Co–O"}, {"frequency_cm-1": 280, "symmetry": "B2u (∥ b)", "relative_intensity": 1, "raman_active": false, "kinetic_energy": "Co 79%"}, {"frequency_cm-1": 313, "symmetry": "B3g", "relative_intensity": null, "raman_active": true, "kinetic_energy": "O 82%, Cr 18%", "motion": "turns CrO₄ groups"}, {"frequency_cm-1": 323, "symmetry": "B1u (∥ c)", "relative_intensity": 6, "raman_active": false, "kinetic_energy": "O 61%, Co 34%", "motion": "turns CrO₄ groups"}, {"frequency_cm-1": 370, "symmetry": "Ag", "relative_intensity": null, "raman_active": true, "kinetic_energy": "O 98%", "motion": "bends CrO₄ groups"}, {"frequency_cm-1": 380, "symmetry": "B2g", "relative_intensity": null, "raman_active": true, "kinetic_energy": "O 100%", "motion": "bends CrO₄ groups"}, {"frequency_cm-1": 382, "symmetry": "B3u (∥ a)", "relative_intensity": 0, "raman_active": false, "kinetic_energy": "O 75%, Cr 25%", "motion": "bends CrO₄ groups"}, {"frequency_cm-1": 398, "symmetry": "B2u (∥ b)", "relative_intensity": 0, "raman_active": false, "kinetic_energy": "O 85%", "motion": "bends CrO₄ groups"}, {"frequency_cm-1": 401, "symmetry": "B1g", "relative_intensity": null, "raman_active": true, "kinetic_energy": "O 83%, Cr 17%", "motion": "bends CrO₄ groups"}, {"frequency_cm-1": 407, "symmetry": "Ag", "relative_intensity": null, "raman_active": true, "kinetic_energy": "O 85%", "motion": "bends CrO₄ groups"}, {"frequency_cm-1": 409, "symmetry": "Au", "relative_intensity": null, "raman_active": false, "kinetic_energy": "O 97%", "motion": "bends CrO₄ groups"}, {"frequency_cm-1": 411, "symmetry": "B2u (∥ b)", "relative_intensity": 4, "raman_active": false, "kinetic_energy": "O 89%", "motion": "bends CrO₄ groups"}, {"frequency_cm-1": 418, "symmetry": "B3g", "relative_intensity": null, "raman_active": true, "kinetic_energy": "O 91%", "motion": "bends CrO₄ groups"}, {"frequency_cm-1": 421, "symmetry": "B1u (∥ c)", "relative_intensity": 3, "raman_active": false, "kinetic_energy": "O 81%", "motion": "bends CrO₄ groups"}, {"frequency_cm-1": 750, "symmetry": "B1g", "relative_intensity": null, "raman_active": true, "kinetic_energy": "O 63%, Cr 37%", "motion": "stretches Cr–O antisymmetrically"}, {"frequency_cm-1": 789, "symmetry": "B3u (∥ a)", "relative_intensity": 100, "raman_active": false, "kinetic_energy": "O 64%, Cr 36%", "motion": "stretches Cr–O antisymmetrically"}, {"frequency_cm-1": 823, "symmetry": "Ag", "relative_intensity": null, "raman_active": true, "kinetic_energy": "O 84%, Cr 16%", "motion": "stretches Cr–O"}, {"frequency_cm-1": 823, "symmetry": "B2u (∥ b)", "relative_intensity": 36, "raman_active": false, "kinetic_energy": "O 86%", "motion": "stretches Cr–O"}, {"frequency_cm-1": 952, "symmetry": "Ag", "relative_intensity": null, "raman_active": true, "kinetic_energy": "O 83%, Cr 17%", "motion": "stretches Cr–O"}, {"frequency_cm-1": 954, "symmetry": "B1u (∥ c)", "relative_intensity": 44, "raman_active": false, "kinetic_energy": "O 68%, Cr 32%", "motion": "stretches Cr–O antisymmetrically"}, {"frequency_cm-1": 964, "symmetry": "B2u (∥ b)", "relative_intensity": 30, "raman_active": false, "kinetic_energy": "O 82%, Cr 17%", "motion": "stretches Cr–O"}, {"frequency_cm-1": 983, "symmetry": "B3g", "relative_intensity": null, "raman_active": true, "kinetic_energy": "O 68%, Cr 32%", "motion": "stretches Cr–O antisymmetrically"}]}, "ground_state": {"method": "r²SCAN+U", "program": "dft", "energy_above_hull_meV_per_atom": 0, "magnetic_order": "antiferromagnetic"}, "notes_on_the_results": {"notes": ["The Born charges, as means over directions and each element's atoms, are 2.51 for Co, 3.61 for Cr and −1.53 for O."]}, "run_times": {"this_property": ["r²SCAN+U finite-difference Γ-point phonons with their ground state (24 atoms, 60 k-points, spin-polarised): 54 min on 16 vCPUs (AMD EPYC).", "r²SCAN+U single point with Berry-phase polarisation, 22 runs (24 atoms, 120 k-points, spin-polarised): 92 s to 6.0 min each on 16 vCPUs (AMD EPYC), summing to 91 min.", "HSE06 single point (24 atoms, 16 k-points, spin-polarised): 9.6 min on 16 vCPUs (AMD EPYC).", "HSE06 DFPT permittivity and Born charges with their ground state (24 atoms, 16 k-points, spin-polarised): 30 min on 32 vCPUs (AMD EPYC).", "Together these used 57 vCPU-hours."]}}